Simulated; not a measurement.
{"molecule": "Hf(O)H2", "what": "The cross section and rate for the ionisation of dihydridooxohafnium by electrons, with its polarisability, in the gas", "formula": "H2HfO", "about": "Each species is calculated as one molecule in vacuum, in its lowest form found. Molecules are chosen to fill series, and some have never been made.", "series": ["The ions of M(O)H2, in the gas", "The ions of Hf(O)X2, in the gas", "The ions of Hf(O)Hₙ, in the gas"], "method": {"structure": "The lowest form found of the neutral, a singlet, from starts that the learned potential OrbMol-v2 proposed. It was relaxed in ωB97X-D3(BJ), in PySCF.", "cross_section": "The binary-encounter-Bethe (BEB) model of Kim and Rudd (Phys. Rev. A 50, 3954), a formula with no fitted constant, on the binding and kinetic energies of Hartree–Fock orbitals from PySCF 2.15.1. Those are in def2-TZVP. The level with the largest share (100%) of the orbital that ωB97X-D3(BJ)'s ion lacks is moved to ωB97M-V's vertical ionisation energy, as is any that lies above that, and the others keep Hartree–Fock's energies, which are often too deep. The rates depend strongly on those levels, so they're rougher than the peak. It's the total over all the ions that a collision gives, but leaves out excitation followed by autoionisation. Orbitals of like energies are listed together. Atoms beyond Ne have that basis uncontracted, and SBKJC core potentials, after Huo and Kim (Chem. Phys. Lett. 319, 576). Ionisation from those cores is left out.", "on_G₀W₀'s_levels": "The same sum, on ωB97X-D3(BJ)'s orbitals in that basis, with their binding energies from PySCF's G₀W₀ (density-fitted, by analytic continuation), and with no level moved. Each estimates a band of the photoelectron spectrum, without spin–orbit coupling, though beyond about 20 eV a real band often breaks up into satellites. Levels that DFT puts deeper than 40 eV only keep DFT's energies, and are marked so. A level's make-up is Löwdin's, in the free atoms' orbitals.", "dipole_and_polarisability": "ωB97M-V without its VV10 term, in PySCF, with all electrons in x2c-TZVPPall and diffuse functions. The polarisability is the electronic part alone, from the dipole in small static fields."}, "checks_against_measurements": ["On 1 measured peak cross section of a transition metal's compound, BEB on Hartree–Fock's levels is off by 0.30 Å² (2.0%), but that is too few to judge. BEB on G₀W₀'s levels is off by 9.7%.", "The rates, and the cross sections away from the peak, aren't checked.", "On 23 measured first photoelectron bands of transition metals' compounds (mostly closed shells), G₀W₀ is off by a mean of 0.25 eV (2.6%) and at most 0.7 eV, which passes the limit of 5% that was set beforehand. Their deeper levels aren't checked.", "On 16 measured polarisabilities (of hydrides, halides, three metallocenes and OsO4), ωB97M-V is off by a mean of 0.31 Å³ (3.6%), which passes the limit of 6% that was set beforehand, as do its trends. It had no case like this one, so this counts as unchecked."], "vertical_ionisation_energy_eV": {"ωB97M-V": 10.51, "PBE0-D3(BJ)": 10.19, "r²SCAN-D4": 10.04, "B2GP-PLYP-D3(BJ)": 10.23, "CCSD(T)": 10.35}, "Hartree–Fock_orbitals_[binding_eV,kinetic_eV,electrons]": [[11.1, 20.5, 2, "moved to the ionisation energy"], [12.0, 26.1, 2], [12.4, 41.2, 2], [12.4, 48.9, 2], [12.8, 60.9, 2], [31.2, 80.7, 2], [45.3, 43.6, 4], [46.4, 43.1, 2], [82.0, 33.0, 2], [558.0, 794.6, 2]], "BEB_cross_section_Å²": {"12 eV": 0.225, "15 eV": 1.38, "20 eV": 3.14, "30 eV": 5.16, "50 eV": 6.58, "70 eV": 6.88, "100 eV": 6.69, "200 eV": 5.35, "500 eV": 3.18, "1000 eV": 1.94}, "its_peak": {"eV": 72, "Å²": 6.89}, "BEB_rate_coefficient_for_Maxwellian_electrons_m³_per_s": {"kT = 2 eV": {"value": 1.9e-16, "with_the_methods'_highest_and_lowest_ionisation_energies": [1.9e-16, 2.3e-16]}, "kT = 3 eV": {"value": 1.7e-15, "with_the_methods'_highest_and_lowest_ionisation_energies": [1.7e-15, 1.9e-15]}, "kT = 5 eV": {"value": 1.1e-14, "with_the_methods'_highest_and_lowest_ionisation_energies": [1.1e-14, 1.2e-14]}, "kT = 10 eV": {"value": 5.3e-14, "with_the_methods'_highest_and_lowest_ionisation_energies": [5.3e-14, 5.5e-14]}}, "on_G₀W₀'s_levels": {"G₀W₀_levels_[binding_eV,kinetic_eV,electrons,make-up]": [[10.4, 22.2, 2, "66% H 1s"], [11.2, 37.7, 2, "41% O 2p, 29% H 1s"], [11.4, 49.3, 2, "67% O 2p, 27% Hf 5d"], [11.4, 58.4, 2, "75% O 2p"], [11.7, 34.8, 2, "39% O 2p, 26% H 1s"], [26.3, 82.6, 2, "80% O 2s"], [41.5, 43.3, 6, "96% Hf 5p", "DFT's"], [73.5, 33.5, 2, "98% Hf 5s", "DFT's"], [521.8, 793.9, 2, "100% O 1s", "DFT's"]], "BEB_cross_section_Å²": {"12 eV": 0.415, "15 eV": 1.81, "20 eV": 3.68, "30 eV": 5.8, "50 eV": 7.32, "70 eV": 7.63, "100 eV": 7.39, "200 eV": 5.89, "500 eV": 3.49, "1000 eV": 2.12}, "its_peak": {"eV": 71, "Å²": 7.63}, "BEB_rate_coefficient_for_Maxwellian_electrons_m³_per_s": {"kT = 2 eV": 2.6e-16, "kT = 3 eV": 2.1e-15, "kT = 5 eV": 1.3e-14, "kT = 10 eV": 6.1e-14}, "agreement": "Its first level, at 10.37 eV, is 1% below ωB97M-V's vertical ionisation energy without its spin–orbit shift. Its peak is 11% above that on Hartree–Fock's levels, and its rate at kT = 3 eV is 28% above theirs."}, "in_ωB97M-V": {"dipole_moment_D": 5.48, "mean_polarisability_Å³": 6.93}, "atoms_in_ωB97X-D3(BJ)_Å": "Hf 0.000 0.000 0.000; O 1.294 -0.917 -0.712; H 0.533 1.805 0.077; H -0.381 -0.737 1.691", "run_times": ["ωB97X-D3(BJ) relaxations of a neutral species, with its vibrations, and its single points in four functionals and with spin–orbit coupling, and its ions at that structure, its Hartree–Fock orbitals and its dipole in small fields, in PySCF (4 atoms): 200 s on 4 vCPUs (AMD EPYC).", "ωB97X-D3(BJ) single points of a neutral and its cation, with the neutral's Hartree–Fock orbitals and G0W0 levels, in PySCF (4 atoms): 16 s on 4 vCPUs (AMD EPYC)."]}